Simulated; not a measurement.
{"formula": "Sr10Cu5W4MoO30", "space_group": "I4/m", "property": "band gap", "method": {"name": "HSE06, without phonons or spin–orbit coupling, but for the values that name the coupling", "program": "dft", "known_error": "In our tests on nine magnetic oxides of copper, HSE06's gap was always wider than the measured one, by 1.4 eV on average."}, "notes": ["Excitations within a partly filled d shell can absorb light far below this gap.", "That is with the moments along c, and is only an estimate, since a magnet's band edges may be other states in the two methods.", "The remaining notes are on the crystal's structure and ground state.", "r²SCAN can choose the wrong magnetic order, or give one to a crystal that really has none."], "values": {"band_gap_eV": 3.14, "gap_type": null, "least_direct_gap_eV": null, "band_gap_with_spin_orbit_eV": 3.13, "sizes_of_the_largest_moments_within_atomic_spheres_μB": {"Cu": 0.77}}, "structure": {"cell": {"a": 5.39, "c": 42.674}, "sites": [["Sr", "4d", 0, 0.5, 0.25], ["Sr", "8g", 0, 0.5, 0.0497], ["Sr", "8g", 0, 0.5, 0.1499], ["Cu", "2a", 0, 0, 0], ["Cu", "4e", 0, 0, 0.1999], ["Cu", "4e", 0, 0, 0.4003], ["W", "4e", 0, 0, 0.0998], ["W", "4e", 0, 0, 0.3001], ["Mo", "2b", 0, 0, 0.5], ["O", "4e", 0, 0, 0.0548], ["O", "4e", 0, 0, 0.1448], ["O", "4e", 0, 0, 0.2551], ["O", "4e", 0, 0, 0.3451], ["O", "4e", 0, 0, 0.4551], ["O", "8h", 0.2072, 0.2987, 0], ["O", "16i", 0.1998, 0.706, 0.0998], ["O", "16i", 0.1999, 0.7061, 0.3001]], "relaxed_in": "r²SCAN", "starting_structure": "a calculated one from the Materials Project"}, "ground_state": {"method": "r²SCAN", "program": "dft", "energy_above_hull_meV_per_atom": 28, "band_gap_eV": 0.9, "band_gap_with_spin_orbit_eV": 0.89, "magnetic_order": "antiferromagnetic"}, "notes_on_the_results": {"notes": ["Whether the gap is direct is left open, since the calculated cell, of 100 atoms, is nearly 10 copies of a smaller one, whose bands it folds together.", "The gap with spin–orbit coupling is HSE06's, less the 0.01 eV that the coupling takes from the gap in r²SCAN on this structure."]}, "run_times": {"this_property": ["HSE06 single point with band energies (100 atoms, 6 k-points, bands at 3 k-points, spin-polarised): 10 min on 32 vCPUs (Intel Xeon)."]}}